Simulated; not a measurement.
{"series": "The Ir–Lu system: Hall coefficients", "what_changes": "the structure, and the share of Lu where the formulas differ", "about": "These values are gathered from the members' own records, and the series may have further members that aren't given here. A pair of members is compared in the methods that have both. The methods disagree on it if two put it in opposite orders, each by more than any stated margin, and it's otherwise too close to tell if one is within that margin. Signs are counted likewise. A percentage is null where the mean size is within the margin. Agreement between methods doesn't show that they're right.", "quantities": [{"quantity": "the mean weak-field Hall coefficient at 295 K, for equal mean free paths, in 1e-10 m³/C", "methods_and_checks": ["Plane-wave PAW DFT, on perfect crystals at zero pressure, some of which may really be disordered, or stable only at another pressure or temperature. The main method is r²SCAN. Every method takes the main one's 0 K lattice. The transport is semiclassical, and the scattering isn't calculated: all states are assumed to have equal paths. The mean is a third of the Hall tensor's trace, and is negative for electrons. Our Hall coefficients missed their lab check, which was fixed beforehand for equal paths. In 15 nonmagnetic compounds at room temperature, two of them silicides and none an aluminide, the main method's differed from the measured ones by a median 59%, with one sign wrong, and 5 of 14 elements' signs were wrong too. For equal times the compounds' differed by 57%, with no sign wrong. With the phonons' own scattering they differed by 39%, with no sign wrong, in the 14 that gave a value. Most of the measurements are of films or were read off figures, and three doubtful ones were left out. Other studies of three of our worst misses, which we looked for only afterwards, differ from those used by up to tenfold and lie nearer to ours, so these figures may overstate our errors up to twofold."], "members": [{"member": "LuIr2 (Fd-3m)", "note": "In HSE06 the program warned of a possible lower state, with a gap or unpaired spins, though true metals can get that warning too. None was searched for. The mean Hall coefficient's sign depends on the scattering: r²SCAN's for equal paths is the opposite of that for equal times, and so may be wrong. In r²SCAN its bands' parts of the mean Hall coefficient for equal paths nearly cancel, so unequal scattering could change even its sign.", "r²SCAN": 4.18, "PBEsol": 3.48, "LAK": 3.69, "HSE06": 4.3, "r²SCAN with spin–orbit coupling": 0.292}, {"member": "LuIr (Pm-3m)", "note": "In r²SCAN its bands' parts of the mean Hall coefficient for equal paths nearly cancel, so unequal scattering could change even its sign.", "r²SCAN": 0.361, "PBEsol": -0.244, "LAK": 0.784, "HSE06": 2.39, "r²SCAN with spin–orbit coupling": 3.13}, {"member": "Lu5Ir3 (P6_3/mcm)", "note": "In HSE06 the program warned of a possible lower state, with a gap or unpaired spins, though true metals can get that warning too. None was searched for. The mean Hall coefficient's sign depends on the scattering: r²SCAN's for equal paths is the opposite of that for equal times, and so may be wrong. At 0 K, finer settings move r²SCAN's Hall tensor for equal times by over 5% of its largest component. In PBEsol the Hall tensor's terms change sharply with energy, which our row of energies may not resolve, so at 295 K it may be 10% off or more. ", "r²SCAN": -4.79, "PBEsol": -4.87, "LAK": -5.0, "HSE06": -3.85, "r²SCAN with spin–orbit coupling": 1.18}, {"member": "Lu5Ir2 (C2/c)", "note": "In HSE06 the program warned of a possible lower state, with a gap or unpaired spins, though true metals can get that warning too. None was searched for.", "r²SCAN": -5.54, "PBEsol": -4.53, "LAK": -6.55, "HSE06": -7.16, "r²SCAN with spin–orbit coupling": -3.14}, {"member": "Lu3Ir (Pnma)", "note": "In HSE06 the program warned of a possible lower state, with a gap or unpaired spins, though true metals can get that warning too. None was searched for. The mean Hall coefficient's sign depends on the scattering: r²SCAN's for equal paths is the opposite of that for equal times, and so may be wrong. In r²SCAN its bands' parts of the mean Hall coefficient for equal paths nearly cancel, so unequal scattering could change even its sign.", "r²SCAN": -1.97, "PBEsol": -1.33, "LAK": -2.71, "HSE06": -2.2, "r²SCAN with spin–orbit coupling": -1.14}], "agreement": {"margin": 0.05, "all methods": {"on_each_member's_sign": {"agree": 3, "disagree": 2}, "on_each_pair's_order": {"agree": 6, "disagree": 4}}, "PBEsol against r²SCAN": {"on_each_member's_sign": {"agree": 4, "disagree": 1}, "on_each_pair's_order": {"agree": 9, "disagree": 1}, "mean_difference": 0.053, "mean_absolute_difference_as_percent_of_the_mean_size": 18.0, "mean_absolute_difference_in_changes_between_members_as_percent_of_their_mean_size": 19.0}, "LAK against r²SCAN": {"on_each_member's_sign": {"agree": 5, "disagree": 0}, "on_each_pair's_order": {"agree": 10, "disagree": 0}, "mean_difference": -0.405, "mean_absolute_difference_as_percent_of_the_mean_size": 17.1, "mean_absolute_difference_in_changes_between_members_as_percent_of_their_mean_size": 13.8}, "HSE06 against r²SCAN": {"on_each_member's_sign": {"agree": 5, "disagree": 0}, "on_each_pair's_order": {"agree": 10, "disagree": 0}, "mean_difference": 0.248, "mean_absolute_difference_as_percent_of_the_mean_size": 29.3, "mean_absolute_difference_in_changes_between_members_as_percent_of_their_mean_size": 34.4}, "r²SCAN with spin–orbit coupling against r²SCAN": {"on_each_member's_sign": {"agree": 4, "disagree": 1}, "on_each_pair's_order": {"agree": 7, "disagree": 3}, "mean_difference": 1.62, "mean_absolute_difference_as_percent_of_the_mean_size": 94.2, "mean_absolute_difference_in_changes_between_members_as_percent_of_their_mean_size": 88.1}}}, {"quantity": "the mean weak-field Hall coefficient at 295 K, for equal relaxation times, in 1e-10 m³/C", "methods_and_checks": ["Plane-wave PAW DFT, on perfect crystals at zero pressure, some of which may really be disordered, or stable only at another pressure or temperature. The main method is r²SCAN. Every method takes the main one's 0 K lattice. The transport is semiclassical, and the scattering isn't calculated: all states are assumed to have equal times. The mean is a third of the Hall tensor's trace, and is negative for electrons. Our Hall coefficients missed their lab check, which was fixed beforehand for equal paths. In 15 nonmagnetic compounds at room temperature, two of them silicides and none an aluminide, the main method's differed from the measured ones by a median 59%, with one sign wrong, and 5 of 14 elements' signs were wrong too. For equal times the compounds' differed by 57%, with no sign wrong. With the phonons' own scattering they differed by 39%, with no sign wrong, in the 14 that gave a value. Most of the measurements are of films or were read off figures, and three doubtful ones were left out. Other studies of three of our worst misses, which we looked for only afterwards, differ from those used by up to tenfold and lie nearer to ours, so these figures may overstate our errors up to twofold."], "members": [{"member": "LuIr2 (Fd-3m)", "note": "In HSE06 the program warned of a possible lower state, with a gap or unpaired spins, though true metals can get that warning too. None was searched for. The mean Hall coefficient's sign depends on the scattering: r²SCAN's for equal paths is the opposite of that for equal times, and so may be wrong. In r²SCAN its bands' parts of the mean Hall coefficient for equal paths nearly cancel, so unequal scattering could change even its sign.", "r²SCAN": -2.17, "PBEsol": -3.64, "LAK": -3.19, "HSE06": -2.75, "r²SCAN with spin–orbit coupling": -10.6}, {"member": "LuIr (Pm-3m)", "note": "In r²SCAN its bands' parts of the mean Hall coefficient for equal paths nearly cancel, so unequal scattering could change even its sign.", "r²SCAN": 6.85, "PBEsol": 4.92, "LAK": 8.57, "HSE06": 8.51, "r²SCAN with spin–orbit coupling": 0.929}, {"member": "Lu5Ir3 (P6_3/mcm)", "note": "In HSE06 the program warned of a possible lower state, with a gap or unpaired spins, though true metals can get that warning too. None was searched for. The mean Hall coefficient's sign depends on the scattering: r²SCAN's for equal paths is the opposite of that for equal times, and so may be wrong. At 0 K, finer settings move r²SCAN's Hall tensor for equal times by over 5% of its largest component. In PBEsol the Hall tensor's terms change sharply with energy, which our row of energies may not resolve, so at 295 K it may be 10% off or more. ", "r²SCAN": 0.676, "PBEsol": 0.403, "LAK": 1.07, "HSE06": -0.069, "r²SCAN with spin–orbit coupling": 0.605}, {"member": "Lu5Ir2 (C2/c)", "note": "In HSE06 the program warned of a possible lower state, with a gap or unpaired spins, though true metals can get that warning too. None was searched for.", "r²SCAN": -6.2, "PBEsol": -5.52, "LAK": -6.51, "HSE06": -7.2, "r²SCAN with spin–orbit coupling": -9.31}, {"member": "Lu3Ir (Pnma)", "note": "In HSE06 the program warned of a possible lower state, with a gap or unpaired spins, though true metals can get that warning too. None was searched for. The mean Hall coefficient's sign depends on the scattering: r²SCAN's for equal paths is the opposite of that for equal times, and so may be wrong. In r²SCAN its bands' parts of the mean Hall coefficient for equal paths nearly cancel, so unequal scattering could change even its sign.", "r²SCAN": 2.12, "PBEsol": 3.13, "LAK": 2.08, "HSE06": 2.1, "r²SCAN with spin–orbit coupling": 5.61}], "agreement": {"margin": 0.05, "all methods": {"on_each_member's_sign": {"agree": 4, "disagree": 1}, "on_each_pair's_order": {"agree": 8, "disagree": 2}}, "PBEsol against r²SCAN": {"on_each_member's_sign": {"agree": 5, "disagree": 0}, "on_each_pair's_order": {"agree": 10, "disagree": 0}, "mean_difference": -0.397, "mean_absolute_difference_as_percent_of_the_mean_size": 29.8, "mean_absolute_difference_in_changes_between_members_as_percent_of_their_mean_size": 26.4}, "LAK against r²SCAN": {"on_each_member's_sign": {"agree": 5, "disagree": 0}, "on_each_pair's_order": {"agree": 10, "disagree": 0}, "mean_difference": 0.149, "mean_absolute_difference_as_percent_of_the_mean_size": 19.3, "mean_absolute_difference_in_changes_between_members_as_percent_of_their_mean_size": 20.3}, "HSE06 against r²SCAN": {"on_each_member's_sign": {"agree": 4, "disagree": 1}, "on_each_pair's_order": {"agree": 10, "disagree": 0}, "mean_difference": -0.137, "mean_absolute_difference_as_percent_of_the_mean_size": 22.2, "mean_absolute_difference_in_changes_between_members_as_percent_of_their_mean_size": 19.9}, "r²SCAN with spin–orbit coupling against r²SCAN": {"on_each_member's_sign": {"agree": 5, "disagree": 0}, "on_each_pair's_order": {"agree": 8, "disagree": 2}, "mean_difference": -2.81, "mean_absolute_difference_as_percent_of_the_mean_size": 116.7, "mean_absolute_difference_in_changes_between_members_as_percent_of_their_mean_size": 97.7}}}, {"quantity": "the transverse magnetoresistance at 295 K, in 10 T and for a path of 10 nm, in %", "methods_and_checks": ["Plane-wave PAW DFT, on perfect crystals at zero pressure, some of which may really be disordered, or stable only at another pressure or temperature. The main method is r²SCAN. Every method takes the main one's 0 K lattice. The transport is semiclassical, and the scattering isn't calculated: all states are assumed to have equal paths. It's a mean over three axes at right angles, and has no lab check."], "members": [{"member": "LuIr2 (Fd-3m)", "note": "In HSE06 the program warned of a possible lower state, with a gap or unpaired spins, though true metals can get that warning too. None was searched for.", "r²SCAN": 4.7, "PBEsol": 4.8, "LAK": 4.9, "HSE06": 4.8, "r²SCAN with spin–orbit coupling": 2.0}, {"member": "LuIr (Pm-3m)", "r²SCAN": 5.6, "PBEsol": 5.8, "LAK": 5.7, "HSE06": 4.8, "r²SCAN with spin–orbit coupling": 4.8}, {"member": "Lu5Ir3 (P6_3/mcm)", "note": "In HSE06 the program warned of a possible lower state, with a gap or unpaired spins, though true metals can get that warning too. None was searched for.", "r²SCAN": 3.2, "PBEsol": 3.4, "LAK": 3.6, "HSE06": 3.6, "r²SCAN with spin–orbit coupling": 2.6}, {"member": "Lu5Ir2 (C2/c)", "note": "In HSE06 the program warned of a possible lower state, with a gap or unpaired spins, though true metals can get that warning too. None was searched for.", "r²SCAN": 4.0, "PBEsol": 4.4, "LAK": 3.5, "HSE06": 3.5, "r²SCAN with spin–orbit coupling": 2.9}, {"member": "Lu3Ir (Pnma)", "note": "In HSE06 the program warned of a possible lower state, with a gap or unpaired spins, though true metals can get that warning too. None was searched for.", "r²SCAN": 4.5, "PBEsol": 4.7, "LAK": 4.2, "HSE06": 4.3, "r²SCAN with spin–orbit coupling": 3.9}], "agreement": {"margin": 0.01, "all methods": {"on_each_member's_sign": {"agree": 5, "disagree": 0}, "on_each_pair's_order": {"agree": 5, "disagree": 4, "too_close_to_tell": 1}}, "PBEsol against r²SCAN": {"on_each_member's_sign": {"agree": 5, "disagree": 0}, "on_each_pair's_order": {"agree": 10, "disagree": 0}, "mean_difference": 0.22, "mean_absolute_difference_as_percent_of_the_mean_size": 5.0, "mean_absolute_difference_in_changes_between_members_as_percent_of_their_mean_size": 10.9}, "LAK against r²SCAN": {"on_each_member's_sign": {"agree": 5, "disagree": 0}, "on_each_pair's_order": {"agree": 9, "disagree": 1}, "mean_difference": -0.02, "mean_absolute_difference_as_percent_of_the_mean_size": 6.8, "mean_absolute_difference_in_changes_between_members_as_percent_of_their_mean_size": 41.8}, "HSE06 against r²SCAN": {"on_each_member's_sign": {"agree": 5, "disagree": 0}, "on_each_pair's_order": {"agree": 8, "disagree": 1, "too_close_to_tell": 1}, "mean_difference": -0.2, "mean_absolute_difference_as_percent_of_the_mean_size": 9.1, "mean_absolute_difference_in_changes_between_members_as_percent_of_their_mean_size": 54.5}, "r²SCAN with spin–orbit coupling against r²SCAN": {"on_each_member's_sign": {"agree": 5, "disagree": 0}, "on_each_pair's_order": {"agree": 7, "disagree": 3}, "mean_difference": -1.16, "mean_absolute_difference_as_percent_of_the_mean_size": 26.4, "mean_absolute_difference_in_changes_between_members_as_percent_of_their_mean_size": 85.5}}}]}